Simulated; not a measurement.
{"formula": "ZnTi(SO4)3", "space_group": "R3c", "property": "Pockels effect", "method": {"name": "r²SCAN perturbation theory for χ⁽²⁾, the Raman tensors, the Born charges and the vibrations at Γ, in a clamped cell at 0 K and at low optical frequency", "program": "The DFT code, with our own scripts for combining those by Veithen, Gonze and Ghosez's formula", "known_error": "In our tests on ten bulk crystals with gaps over 1.5 eV in r²SCAN, a main entry was typically 16% from the measured one and 0.6 to 1.3 times it, but three or four times off against films of AlN and GaN, and other entries were rougher."}, "notes": ["r is in Voigt's notation, with x along a and z along c. Symmetry gives the entries that aren't listed, and all change sign in the inverted crystal.", "Each largest value is over all polarisations of the light and directions of the field. The field's sense, which isn't given, is the one that makes r positive, and its parts' signs follow that.", "A field E changes the refractive index n by −n³rE/2.", "r²SCAN can make the gap of an oxide of Zn far too narrow and the electrons' response too large, as in our tests it made ZnO's d₃₃ three times what Zu et al. (arXiv:2304.14532) measured.", "The remaining notes are on the crystal's structure and ground state.", "The gap in r²SCAN is typically 20 to 30% too narrow, by our tests."], "caution": "The crystal's structure or ground state is in some doubt; see the notes after the results.", "values": {"largest_r_pm_per_V": 6.56, "largest_n3r_pm_per_V": 36.4, "largest_n3r_over_the_permittivity_along_the_field_pm_per_V": 2.68, "of_the_largest_r": {"light_polarised": "at θ = 82° from z and φ = −30° from x", "field": "at θ = 37° from z and φ = −30° from x", "electrons_part_pm_per_V": 2.21, "ions_part_pm_per_V": 4.35, "clamped_permittivity_along_the_field": 13.8, "vibrations_that_give_most": [{"frequency_cm-1": 284, "part_pm_per_V": 1.34, "kinetic_energy": "75% on O and 22% on Ti"}]}, "of_the_largest_n3r_over_the_permittivity": {"light_polarised": "at θ = 80° from z and φ = −30° from x", "field": "at θ = 47° from z and φ = −30° from x", "refractive_index": 1.77, "r_pm_per_V": 6.47, "electrons_part_pm_per_V": 2.3, "ions_part_pm_per_V": 4.17, "clamped_permittivity_along_the_field": 13.4, "vibrations_that_give_most": [{"frequency_cm-1": 284, "part_pm_per_V": 1.1, "kinetic_energy": "75% on O and 22% on Ti"}, {"frequency_cm-1": 302, "part_pm_per_V": 0.75, "kinetic_energy": "74% on O and 19% on Ti"}]}, "r_pm_per_V": {"r13": -5.39, "r33": 4.1, "r22": -3.46, "r51": -2.18}, "electrons_parts_pm_per_V": {"r13": -1.59, "r33": 1.15, "r22": -1.24, "r51": -1.55}, "ions_parts_pm_per_V": {"r13": -3.8, "r33": 2.95, "r22": -2.22, "r51": -0.63}, "refractive_indices_for_light_polarised": {"across c": 1.769, "along c": 1.795}}, "structure": {"cell": {"a": 8.233, "c": 23.544}, "sites": [["Zn", "6a", 0, 0, 0.0058], ["Ti", "6a", 0, 0, 0.2018], ["S", "18b", -0.0035, 0.2861, 0.1033], ["O", "18b", 0.0785, 0.2272, 0.0591], ["O", "18b", 0.0653, 0.2146, 0.7492], ["O", "18b", 0.1208, 0.4772, 0.1209], ["O", "18b", 0.1785, 0.4498, 0.8199]], "relaxed_in": "r²SCAN", "starting_structure": "a calculated one from the Materials Project"}, "ground_state": {"method": "r²SCAN", "program": "dft", "energy_above_hull_meV_per_atom": 0, "magnetic_order": "none"}, "notes_on_the_results": {"notes": ["The electrons' response keeps r²SCAN's own gap, which is about 2.9 eV on its k-mesh, though a mesh can miss the band edges. The cell is clamped, as above its acoustic resonances, so the part that a piezoelectric strain adds is left out.", "The product n³r is largest for about the same light and field as r.", "The remaining notes are on the crystal's structure and ground state.", "The crystal's relaxation moved far from the starting structure."]}, "run_times": {"this_property": ["r²SCAN DFPT Raman tensors and χ⁽²⁾ with their ground state (34 atoms, 3×3×3 k-mesh, further k-points of its own for the field's response): 4.7 min on 16 vCPUs (Intel Xeon).", "r²SCAN DFPT Γ-point phonons, permittivity and Born charges with their ground state (34 atoms, 50 k-points, further k-points of its own for the field's response): 4.0 min on 16 vCPUs (Intel Xeon).", "Together these used 2.3 vCPU-hours."]}}